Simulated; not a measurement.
{"formula": "Sb2S3", "space_group": "C2/m", "property": "point defect", "of": {"defect": "interstitial S"}, "method": {"name": "HSE06 supercell at one k-point, with the atoms held where r²SCAN+rVV10 left them after a search in PBEsol, and corrected for its size", "program": "VASP 6.6.1, with our DFT code for the band gap and the permittivities, and pydefect 0.10.1 for the correction", "known_error": "This sort of defect wasn't checked systematically, but donors' levels deeper than 0.1 eV were 0.3 eV from measured ones on average, and anion vacancies' 0.5 eV."}, "notes": ["Charges from +2 to −2 were calculated, in a supercell of 50 atoms whose images lie 9.5 Å apart. There, at one mean-value k-point, away from Γ, VASP relaxed 19 defect structures with PBEsol, and then, with r²SCAN+rVV10, the best at each charge that the defect held. A relaxation stops, often at its first step in the second functional, once it is predicted to gain under 4 meV more in the first or 8 meV in the second, and that gain is counted. One that runs out of steps may have up to 50 meV left. The size correction (after Kumagai and Oba) uses a static permittivity of 7 to 92 by axis.", "Only its likeliest places were calculated, so a lower one may have been missed. Only the nearest neighbours are listed, so longer bonds may be left out.", "The remaining notes are on the crystal's structure and ground state.", "The gap in r²SCAN+rVV10 is typically 20 to 30% too narrow, by our tests."], "caution": "The crystal's structure or ground state is in some doubt; see the notes after the results.", "values": {"host_band_gap_eV": 1.76, "stable_charges": [2, 0, -2], "further_charges_may_be_stable": true, "transition_levels": [{"charges": "+2/0", "above_valence_band_eV": 0.71, "below_conduction_band_eV": 1.05}, {"charges": "0/-2", "above_valence_band_eV": 0.81, "below_conduction_band_eV": 0.96}]}, "structure": {"cell": {"a": 14.374, "b": 3.793, "c": 9.482, "beta": 97.82}, "sites": [["Sb", "4i", 0.0068, 0, 0.2928], ["Sb", "4i", 0.2461, 0, 0.6832], ["S", "4i", 0.1509, 0, 0.1715], ["S", "4i", 0.3533, 0, 0.5034], ["S", "4i", 0.4301, 0, 0.1468]], "relaxed_in": "r²SCAN+rVV10", "starting_structure": "a guess, made by putting other elements into another crystal's structure, and relaxing or resizing it with learned potentials"}, "ground_state": {"method": "r²SCAN+rVV10", "program": "our DFT code", "energy_above_hull_meV_per_atom": 41, "magnetic_order": "none"}, "notes_on_the_results": {"notes": ["VASP then ran HSE06 on five of the defect's structures and on the perfect cell, with the atoms held. Those are the states that were stable in r²SCAN or might become so, and the hybrid hasn't tested any other charge. The valence-band top is the perfect cell's highest level, moved by r²SCAN's step from its k-point to the true top, and the gap of 1.8 eV is HSE06's by our DFT code. These values leave out spin–orbit coupling, which narrows the ground state's gap by 0.04 eV.", "As the Fermi level rises through the gap, the defect's charge goes from +2 to 0, then −2. (+2/0) lies 0.71 eV above the valence-band top and 1.05 eV below the conduction-band bottom. It takes more than one electron at once, and there the charge +1 lies at most 0.71 eV higher (which is what a free hole adds to the charge of 0), so the size of any negative U isn't known. (0/−2) lies 0.81 eV above the valence-band top and 0.96 eV below the conduction-band bottom. It takes more than one electron at once (negative U), and there the charge −1 lies 0.36 eV higher.", "Counting from the valence-band top, the study from r²SCAN+rVV10's energies, in the same gap, has (+2/0) at 0.58 eV; (0/−2) at 0.73 eV.", "At a charge of −2, it has 2 Sb at 2.40 to 2.59 Å, and one Sb atom has moved 1.8 Å away from it. At a charge of 0, it has 1 S at 2.02 Å. At a charge of +2, it has 2 S at 2.00 to 2.23 Å.", "The remaining notes are on the crystal's structure and ground state.", "Started from a learned potential's guess instead, DFT relaxes the crystal into another form, with space group C2/m and 24.91 Å³ per atom, which is 13 meV per atom lower.", "The crystal lies 41 meV per atom above another structure of this formula, one from the Materials Project in space group Pnma."]}, "run_times": {"this_property": ["Our DFT code, r²SCAN single point, 2 runs (10 atoms): 8 s (40 k-points) and 14 s (144 k-points) on 4 vCPUs (AMD EPYC).", "Our DFT code, r²SCAN single point with band energies (10 atoms, 40 k-points, bands at 98 k-points): 8 s on 16 vCPUs (AMD EPYC).", "Our DFT code, r²SCAN single point with band energies, 4 runs (10 atoms): from 8 s (40 k-points, bands at 10 k-points) to 21 s (80 k-points, bands at 4 k-points) on 4 vCPUs (AMD EPYC), summing to 55 s.", "Our DFT code, HSE06 single point with band energies (10 atoms, 60 k-points, bands at 6 k-points): 2.8 min on 16 vCPUs (AMD EPYC).", "Our DFT code, r²SCAN DFPT Γ-point phonons, permittivity and Born charges with their ground state (10 atoms, 108 k-points, further k-points of its own for the field's response): 50 s on 16 vCPUs (AMD EPYC).", "Our DFT code, r²SCAN DFPT Γ-point phonons with their ground state (10 atoms, 432 k-points): 79 s on 16 vCPUs (AMD EPYC).", "pydefect, finite-size charge corrections, 24 runs: 2 to 8 s each on 4 vCPUs (AMD EPYC), summing to 86 s.", "Its runs, timed or not, include those on the perfect crystal, and the semilocal search for the defect's structures."]}}